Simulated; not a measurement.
{"formula": "Sr5Ag2In", "space_group": "I4/mcm", "property": "orbital make-up of the electronic states", "method": {"name": "r²SCAN, with Löwdin's projections of the states", "program": "our DFT code", "known_error": "In our tests on 61 crystals, our DFT code and VASP agreed within 0.05 eV on a centre and 1 point on a share nine times in ten, but another choice of orbitals often changes a share by 10 to 60% of itself, and typically moves a centre by 0.1 eV, or by 0.3 for an early metal's d and 0.7 for a metal's p."}, "notes": ["Our DFT code projects the states on free atoms' orbitals, made orthogonal by Löwdin's method, and our own script averages over energy, so counts and shares are approximate.", "A shell's centre is the mean energy of the middle 80% of its filled states, over all its element's atoms, and its marks are the means around their 10% and 90% points. Its count includes its share of the bonds, so a formally empty shell has one too.", "Energies are from the Fermi level, and states are counted down to −12 eV, or −17 for In 5s and In 5p. A shell may have gaps between its marks, so its centre is a mean and needn't be a level. Weight in a distant band can pull a mark far out, and the centre too.", "Densities of states are of both spins, and are converged to about 5%, except beside narrow peaks and in dips. Those at the Fermi level are averaged over about 0.1 eV, so beside a steep edge they take in its tail.", "The rest of the states lies in shells that aren't named, such as most elements' outer s, or in no orbital, as between the atoms. Most metals' empty p shells aren't projected on, so their neighbours' counts and shares take in part of that weight.", "The empty d shell of Sr is projected on for the shares, and not for the counts.", "The d shell of Sr is wide enough to take in part of the neighbours' states, so its weight at the Fermi level can be too high.", "These states are calculated without spin–orbit coupling, which would split In 5p."], "caution": "The crystal's structure or ground state is in some doubt; see the notes after the results.", "values": {"filled_shells": {"Ag 4d": {"electrons_per_atom": 9.9, "centre_eV": -5.07, "lower_mark_eV": -5.5, "upper_mark_eV": -4.7}, "In 5s": {"electrons_per_atom": 1.7, "centre_eV": -5.15, "lower_mark_eV": -5.6, "upper_mark_eV": -2.9}, "In 5p": {"electrons_per_atom": 3.6, "centre_eV": -1.02, "lower_mark_eV": -2.0, "upper_mark_eV": -0.3}}, "states_at_the_fermi_level_per_eV_per_atom": 0.63, "mean_states_per_eV_per_atom_in_ranges_from_the_fermi_level": {"−1.5 to 0 eV": 0.57, "−0.3 to 0 eV": 0.57, "0 to 0.3 eV": 0.82, "0 to 1.5 eV": 0.92}, "shares_at_the_fermi_level_percent": {"Sr 4d": 57, "In 5p": 18, "Ag 4d": 1, "the rest": 24}, "states_at_the_fermi_level_per_eV_per_atom_of_its_element": {"Sr 4d": 0.58, "Ag 4d": 0.022, "In 5s": 0.018, "In 5p": 0.92}}, "structure": {"cell": {"a": 8.601, "c": 15.881}, "sites": [["Sr", "4c", 0, 0, 0], ["Sr", "16l", 0.1718, 0.6718, 0.1426], ["Ag", "8h", 0.3826, 0.8826, 0], ["In", "4a", 0, 0, 0.25]], "relaxed_in": "r²SCAN", "starting_structure": "a calculated one from the Alexandria database"}, "ground_state": {"method": "r²SCAN", "program": "our DFT code", "energy_above_hull_meV_per_atom": 0, "magnetic_order": "ferromagnetic", "kind_of_order_is_decided_in_this_method": false}, "notes_on_the_results": {"notes": ["Within 1.5 eV of the Fermi level the density of states, per eV and atom and averaged over about 0.1 eV, is highest (1.46) at the upper end of that range. Within 1.5 eV of the Fermi level it is lowest (0.35) at the lower end of that range.", "The remaining notes are on the crystal's structure and ground state.", "The magnetic order is undecided, since a rougher run with opposed spins, which are slight within the atomic spheres, ended near or below parallel spins and wasn't followed up. DFT often gives a metal weak moments that the real one lacks, so this one's may not be real."]}, "run_times": {"this_property": ["Our DFT code, r²SCAN single point with density of states, 8 runs (16 atoms, 9×9×9 k-mesh for the density of states, spin-polarised): from 71 s (5×5×5 k-mesh) to 2.4 min (7×7×7 k-mesh) on 16 vCPUs, summing to 14 min.", "Of these, the runs added for the analysis of the shells (methods run: r²SCAN) used 2.1 vCPU-hours.", "Of these, the runs added for the analysis of the Fermi level (methods run: r²SCAN) used 1.7 vCPU-hours.", "A calculation may also rest on runs that weren't added for it."]}}